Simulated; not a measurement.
{"formula": "InNbO4", "space_group": "C2/m", "property": "point defect", "of": {"defect": "Nb on In's site"}, "method": {"name": "r²SCAN supercell at one k-point, searched from several starting structures in PBEsol, relaxed in VASP, given its energies by single points in our DFT code, corrected for its size, and set against HSE06's band edges", "program": "VASP 6.6.1 for the supercells' structures, with our DFT code for their energies, our DFT code for the band edges and the permittivity, and pydefect 0.10.1 for the correction", "known_error": "This sort of defect wasn't checked systematically, but donors' levels deeper than 0.1 eV were 0.4 eV from measured ones on average, and anion vacancies' 0.6 eV; formation energies were 0.5 eV off for Schottky and Frenkel pairs, nearly all in halides, and a like calculation of neutral oxygen vacancies was 0.8 eV off. All those tests but the oxygen vacancies' had VASP's energies for the supercells, and not our DFT code's. The cells weren't relaxed again in our DFT code, which would usually change the energies only slightly. A capture's relaxation and emission peak are more sensitive to that."}, "notes": ["Charges from +2 to −2 were calculated, in a supercell of 72 atoms whose images lie 9.9 Å apart. There, at one mean-value k-point, away from Γ, VASP relaxed 20 defect structures with PBEsol, and then, with r²SCAN, the best at each charge that the defect held. A relaxation stops, often at its first step in the second functional, once it is predicted to gain under 4 meV more in the first or 8 meV in the second, and that gain is counted. One that runs out of steps may have up to 50 meV left. The size correction (after Kumagai and Oba) uses a static permittivity of 11 to 32 by axis.", "Where Nb has a partly filled d or f shell, its levels are less sure, since r²SCAN misplaces such a shell.", "The remaining notes are on the crystal's structure and ground state.", "In a wide-gap oxide of Ti, V, Nb, Ta, Mo or W, the gap in r²SCAN is typically 0 to 15% below the measured edge of absorption, by our tests."], "caution": "Some of these results are doubtful; see the notes after them.", "values": {"host_band_gap_eV": 5.05, "stable_charges": [2, 1, 0, -1], "transition_levels": [{"charges": "+2/+1", "above_valence_band_eV": 3.82, "below_conduction_band_eV": 1.23}, {"charges": "+1/0", "above_valence_band_eV": 4.18, "below_conduction_band_eV": 0.88}, {"charges": "0/-1", "above_valence_band_eV": 4.85, "below_conduction_band_eV": 0.2}], "formation_energy_with_fermi_level_at_valence_band_top_eV": {"+2": -6.75, "+1": -2.93, "0": 1.25, "-1": 6.1}, "formation_energy_with_fermi_level_in_mid_gap_eV": -1.69, "growth_for_these_energies": {"favours_the_defect": "most", "chemical_potentials_from_elements_at_0_K_eV": {"Nb": -2.31, "In": 0.0}, "in_equilibrium_with": ["elemental In", "solid Nb₂O₅ from the Materials Project"]}, "opposite_growth": {"chemical_potentials_from_elements_at_0_K_eV": {"Nb": -7.41, "In": -2.98}, "in_equilibrium_with": ["O₂ gas at 1000 K and 1 bar", "solid In₂O₃ from the Materials Project"], "adds_to_formation_energy_eV": 2.12}, "unpaired_electrons": {"+2": 0, "+1": 1, "0": 2, "-1": 3}, "capture_of_a_carrier": {"charge_before": 1, "captures": "hole", "zero_phonon_line_eV": 3.82, "relaxation_energy_eV": 0.61, "mean_phonon_energy_meV": 84, "huang_rhys_factor": 7.2, "classical_barrier_to_nonradiative_capture_eV": 4.25, "emission_peak_if_radiative_eV": 3.21, "emission_width_at_300_K_eV": 0.55}}, "structure": {"cell": {"a": 13.252, "b": 3.89, "c": 6.967, "beta": 107.35}, "sites": [["In", "4i", 0.1942, 0, 0.2986], ["Nb", "4i", 0.0985, 0, 0.7177], ["O", "4i", 0.0502, 0, 0.3695], ["O", "4i", 0.1312, 0, 0.9877], ["O", "4i", 0.2468, 0, 0.6472], ["O", "4i", 0.3731, 0, 0.3051]], "relaxed_in": "r²SCAN", "starting_structure": "a calculated one from the Open Quantum Materials Database"}, "ground_state": {"method": "r²SCAN", "program": "our DFT code", "energy_above_hull_meV_per_atom": 45, "magnetic_order": "none"}, "notes_on_the_results": {"notes": ["Aligned by the mean electrostatic potential, HSE06's valence-band top lies 0.71 eV below r²SCAN's, and its conduction-band bottom 0.40 eV above r²SCAN's, whose gap is 3.94 eV with the supercell's settings. Unless it is said below, a deep level stays put while those edges move, so its depth changes by that edge's shift.", "The formation energies and levels are from single points in our DFT code with r²SCAN, at the same k-point, on the structures that VASP relaxed: the perfect cell's and the defect's at charges of +2, +1, 0, −1 and −2. The elements' energies are our DFT code's too, as the chemical potentials are. The structures, the spins, the orbitals that decide which states count and the relaxation that follows a capture are VASP's. So are r²SCAN's own gap and band edges above, and the energy by which the perfect crystal traps a carrier, which therefore compares only roughly with the energies here.", "At a charge of −1 the electron has a wide orbital made of the band's own states, so that electron's energy is counted from the conduction-band bottom, and moves with it from r²SCAN to HSE06.", "At a charge of +2, it has 6 O at 1.88 to 2.29 Å, where In had 6 O at 2.08 to 2.36 Å. At a charge of +1, with one unpaired electron and 70% of the atoms' spin on two Nb, it has 6 O at 1.90 to 2.29 Å, where In had 6 O at 2.08 to 2.36 Å. At a charge of 0, with two unpaired electrons and 72% of the atoms' spin on three Nb, it has 6 O at 1.88 to 2.30 Å, where In had 6 O at 2.08 to 2.36 Å. At a charge of −1, with three unpaired electrons and 67% of the atoms' spin on three Nb, it has 6 O at 1.91 to 2.33 Å, where In had 6 O at 2.08 to 2.36 Å.", "At a charge of +1 the defect can capture a hole from the valence-band top, which frees 3.82 eV. The atoms then move, by 0.9 amu^½ Å in mass-weighted distance, and give 0.61 eV to phonons, so the emission peaks at 3.21 eV. Of that relaxation, 0.35 eV is the correction for the cell's size, mostly for the ions' polarisation beyond it. The motion and its forces are only those within the cell. By the forces that set off that motion, the phonons' mean energy is 84 meV, and so the Huang–Rhys factor is 7.2. That makes the band 0.53 eV wide at half its height in the cold, and 0.55 eV at 300 K. The two states' parabolas cross 4.3 eV up, which is the classical barrier to capture without light. Any error in HSE06's gap passes into these energies. Stiff modes rule the phonons' mean energy, so the Huang–Rhys factor is a lower bound. This isn't the light of a transition within Nb's own d or f shells, which wasn't calculated. The hole is taken from its band's edge, though by this method it first traps itself in this crystal, by 0.64 eV, which would lower the zero-phonon line by as much. In our tests in GaN, this method's emission peaks were 0.15 to 0.9 eV too low.", "With the Fermi level at the valence-band top, the formation energy is 11.31 eV at a charge of −2. By these runs that charge is never stable, and in a larger cell the defect may not keep it.", "O₂ is taken as no richer than at 1000 K and 1 bar, and all else is at 0 K. With the Fermi level less than 3.37 eV above the valence-band top its energy is below zero, so it would form until it had pushed the Fermi level back.", "By this method, the last electron at a charge of −1 is bound hardly more deeply, if at all, than one that traps itself in the perfect crystal, which gains 0.53 eV with its self-interaction avoided. So it may belong or pass to the host, and that charge may not be stable. Each charge's spin was chosen at a k-point that splits degenerate levels, and in PBEsol unless another came close there, so a higher one may be the true one. Only the nearest neighbours are listed, so longer bonds may be left out. In such a compound of Nb, HSE06's gap may be too wide as well as too narrow, and the levels' depths err with it. The edges' error also passes into the formation energies of charged states, and of those with a shallow or localised carrier.", "The remaining notes are on the crystal's structure and ground state.", "The crystal lies 45 meV per atom above another structure of this formula, a measured one (COD 1524100) in space group P2/c."]}, "run_times": {"this_property": ["Our DFT code, r²SCAN single point (12 atoms, 72 k-points): 7 s on 4 vCPUs (Intel Xeon).", "Our DFT code, HSE06 single point with band energies (12 atoms, 36 k-points, bands at 5 k-points): 40 s on 16 vCPUs (Intel Xeon).", "Our DFT code, r²SCAN single point with band energies (12 atoms, 135 k-points, bands at 4 k-points): 13 s on 4 vCPUs (Intel Xeon).", "Our DFT code, r²SCAN DFPT Γ-point phonons, permittivity and Born charges with their ground state (12 atoms, 72 k-points, further k-points of its own for the field's response): 22 s on 16 vCPUs (AMD EPYC).", "pydefect, finite-size charge corrections, 21 runs: 2 to 4 s each on 4 vCPUs, summing to 48 s.", "Our DFT code, r²SCAN single point, 6 runs (72 atoms, 1 k-point): from 18 s to 1.9 min (spin-polarised, charged cell) on 4 vCPUs (Intel Xeon), summing to 8.1 min.", "Its runs, timed or not, include those on the perfect crystal, and any on an element, but not those behind its hull of competing phases."]}}